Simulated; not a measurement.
{"formula": "Mg3TiPd2", "space_group": "Fd-3m", "property": "electric field gradients and quadrupole couplings", "method": {"name": "r²SCAN", "program": "our DFT code", "known_error": "In our tests on 74 crystals, 83 quadrupole couplings of various elements lay typically 10% from the measured ones, and within 25% four times in five, though small ones can be far off."}, "notes": ["The gradients are for atoms at rest. Vzz is the tensor's principal value of largest size. A coupling is the size of eQVzz/h, for the isotope's tabulated quadrupole moment Q (Stone, IAEA, INDC(NDS)-0833, 2021).", "The gradient at Pd is what is left of large parts that cancel. In our repeats of gradients over 0.3 × 10²¹ V/m² that passed our other checks, our DFT code's and VASP's sizes differed by over a quarter at 3 of 36 sites of Pd and 12 of 55 of Pt."], "caution": "Some of these results are doubtful; see the notes after them.", "values": {"sites": {"Mg": {"Vzz_1e21_V_per_m2": -1.52, "asymmetry": 0.7, "isotope": "25Mg", "quadrupole_coupling_size_MHz": 7.32, "highest_NQR_line_MHz": 2.03}, "Ti": {"Vzz_1e21_V_per_m2": -4.04, "asymmetry": 0.0, "Vzz_axis": "along ⟨111⟩", "isotope": "49Ti", "quadrupole_coupling_size_MHz": 24.1, "highest_NQR_line_MHz": 5.17}, "Pd": {"Vzz_1e21_V_per_m2": -4.68, "asymmetry": 0.0, "isotope": "105Pd", "quadrupole_coupling_size_MHz": 74.7, "highest_NQR_line_MHz": 22.4}}}, "structure": {"origin_choice": 2, "cell": {"a": 11.988}, "sites": [["Mg", "48f", 0.4323, 0.125, 0.125], ["Ti", "16c", 0, 0, 0], ["Pd", "32e", 0.212, 0.212, 0.212]], "relaxed_in": "r²SCAN", "starting_structure": "a guess, made by putting other elements into another crystal's structure, and relaxing or resizing it with learned potentials"}, "ground_state": {"method": "r²SCAN", "program": "our DFT code", "energy_above_hull_meV_per_atom": 12, "magnetic_order": "none"}, "notes_on_the_results": {"notes": ["Among the atoms of Ti, Vzz lies along 4 different directions.", "At Mg and Pd, a coarser mesh of k-points may change the gradient by up to a quarter, or by 0.04 × 10²¹ V/m² where it is small."]}, "run_times": {"this_property": ["Our DFT code, r²SCAN single point with electric field gradients (24 atoms, 432 k-points): 12 s on 16 vCPUs (Intel Xeon).", "Our DFT code, r²SCAN single point with electric field gradients (24 atoms, 6×6×6 k-mesh): 41 s on 4 vCPUs (Intel Xeon).", "Together these used 5.9 vCPU-minutes."]}}